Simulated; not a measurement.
{"formula": "CsLuCuTe3", "space_group": "P2_1/m", "property": "orbital make-up of the electronic states", "method": {"name": "r²SCAN+rVV10, with Löwdin's projections of the states", "program": "our DFT code", "known_error": "In our tests on 61 crystals, our DFT code and VASP agreed within 0.05 eV on a centre and 1 point on a share nine times in ten, but another choice of orbitals often changes a share by 10 to 60% of itself, and typically moves a centre by 0.1 eV, or by 0.3 for an early metal's d and 0.7 for a metal's p."}, "notes": ["Our DFT code projects the states on free atoms' orbitals, made orthogonal by Löwdin's method, and our own script averages over energy, so counts and shares are approximate.", "A shell's centre is the mean energy of the middle 80% of its filled states, over all its element's atoms, and its marks are the means around their 10% and 90% points. Its count includes its share of the bonds, so a formally empty shell has one too.", "Energies are from the Fermi level, and states are counted down to −12 eV, or −17 for Cs 5p, Lu 5d, Te 5s and Te 5p. A shell may have gaps between its marks, so its centre is a mean and needn't be a level. Weight in a distant band can pull a mark far out, and the centre too.", "Densities of states are of both spins, and are converged to about 5%, except beside narrow peaks and in dips. Those at the Fermi level are averaged over about 0.1 eV, so beside a steep edge they take in its tail.", "The empty d shell of Cs isn't projected on, though those of Ca, Sr and Ba are. So the other atoms' figures take in part of that weight, and can read up to about a fifth higher than they would beside one of those three.", "The rest of the states lies in shells that aren't named, such as most elements' outer s, or in no orbital, as between the atoms. Most metals' empty p shells aren't projected on, so their neighbours' counts and shares take in part of that weight.", "The d shell of Lu is wide enough to take in part of the neighbours' states, so its weight in the filled states and at the Fermi level can be too high.", "r²SCAN puts Lu's filled 4f levels too high, so their centre is too shallow.", "These states are calculated without spin–orbit coupling, which would split Cs 5p, Lu 4f and Te 5p."], "values": {"filled_shells": {"Cs 5p": {"electrons_per_atom": 6.0, "centre_eV": -8.64, "lower_mark_eV": -9.0, "upper_mark_eV": -8.5}, "Lu 5d": {"electrons_per_atom": 2.0, "centre_eV": null, "lower_mark_eV": null, "upper_mark_eV": -0.8}, "Lu 4f": {"electrons_per_atom": 14.0, "centre_eV": -4.65, "lower_mark_eV": -4.7, "upper_mark_eV": -4.6}, "Cu 3d": {"electrons_per_atom": 9.7, "centre_eV": -2.4, "lower_mark_eV": -3.4, "upper_mark_eV": -1.0}, "Te 5s": {"electrons_per_atom": 1.8, "centre_eV": -10.6, "lower_mark_eV": -11.3, "upper_mark_eV": -8.1}, "Te 5p": {"electrons_per_atom": 4.7, "centre_eV": -1.99, "lower_mark_eV": -3.9, "upper_mark_eV": -0.5}}, "states_at_the_fermi_level_per_eV_per_atom": 0.4, "mean_states_per_eV_per_atom_in_ranges_from_the_fermi_level": {"−1.5 to 0 eV": 0.95, "−0.3 to 0 eV": 0.44, "0 to 0.3 eV": 0.29, "0 to 1.5 eV": 0.11}, "shares_at_the_fermi_level_percent": {"Te 5p": 70, "Cu 3d": 18, "Lu 5d": 7, "Te 5s": 1, "the rest": 3}, "states_at_the_fermi_level_per_eV_per_atom_of_its_element": {"Lu 5d": 0.17, "Lu 4f": 0.005, "Cu 3d": 0.43, "Te 5s": 0.007, "Te 5p": 0.56}}, "structure": {"cell": {"a": 10.393, "b": 4.169, "c": 10.615, "beta": 116}, "sites": [["Cs", "2e", 0.2208, 0.25, 0.2463], ["Lu", "2e", 0.6776, 0.25, 0.1449], ["Cu", "2e", 0.0796, 0.25, 0.5939], ["Te", "2e", 0.1171, 0.25, 0.8531], ["Te", "2e", 0.5199, 0.25, 0.8319], ["Te", "2e", 0.8021, 0.25, 0.4616]], "relaxed_in": "r²SCAN+rVV10", "starting_structure": "a calculated one from the Open Quantum Materials Database"}, "ground_state": {"method": "r²SCAN+rVV10", "program": "our DFT code", "energy_above_hull_meV_per_atom": 26, "magnetic_order": "none"}, "notes_on_the_results": {"notes": ["Part of Lu 5d lies far down, among the s bands, which pull its lower mark down to −10.2 eV, and can pull its centre too, which comes out at −2.86 eV, so neither is given as a value.", "Within 1.5 eV of the Fermi level the density of states, per eV and atom and averaged over about 0.1 eV, is highest (1.51) at −1.40 eV. Within 1.5 eV of the Fermi level it is lowest (0.000) at +1.35 eV."]}, "run_times": {"this_property": ["Our DFT code, r²SCAN+rVV10 single point with density of states (12 atoms, 144 k-points, 784-point k-mesh for the density of states): 48 s on 16 vCPUs (AMD EPYC)."]}}